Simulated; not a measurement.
{"formula": "KLiPbO2", "space_group": "C2/m", "property": "refractive index and optical absorption", "method": {"name": "r²SCAN+rVV10 by independent particles, moved to HSE06's gap, without excitons, local fields, phonons or spin–orbit coupling", "program": "dft", "known_error": "In our tests on 54 crystals with direct gaps over 1.2 eV, it missed the refractive index measured below the gap by 3% on average, while Abbe numbers were about a quarter too high, and absorption near the edge was often only half the measured."}, "notes": ["Local fields would lower the index and the absorption most for light polarised perpendicular to its layers. In our tests on four layered semiconductors, that index less the one within the layers was 0.2 to 0.6 too high, so a large birefringence may be half the real one, and a small one many times too small or of the wrong sign. If p, d or f levels of Pb form a band edge, spin–orbit coupling mixes them, which can brighten a weak or forbidden transition, though not one that parity forbids, and can shrink the spread between polarisations.", "The onsets share the error of HSE06's gap. In our tests on 150 semiconductors to which it gave 1 to 4 eV, HSE06 missed the measured gap by 0.3 eV on average, and was up to about 1 eV too narrow in ionic ones.", "Coordinates of k are in the reciprocal axes of the conventional cell.", "The remaining notes are on the crystal's structure and ground state.", "The gap in r²SCAN+rVV10 is typically 20 to 30% too narrow, by our tests."], "structure": {"cell": {"a": 13.669, "b": 3.4, "c": 9.639, "beta": 129.32}, "sites": [["K", "4i", -0.0095, 0, 0.1613], ["Li", "4i", 0.2514, 0, 0.9167], ["Pb", "4i", 0.3078, 0, 0.3598], ["O", "4i", 0.3294, 0, 0.8005], ["O", "4i", 0.3373, 0, 0.1664]], "relaxed_in": "r²SCAN+rVV10", "starting_structure": "a calculated one, made by putting other elements into a structure from the Materials Project or the Crystallography Open Database and relaxing it with the learned potential PET-OMat"}, "values": {"refractive_index_at_long_wavelengths": 2.0, "electronic_permittivity": 3.98, "refractive_index_at_589_nm": 2.09, "refractive_index_at_589_nm_by_polarisation": {"nearly perpendicular to the bc plane": 2.01, "at 9° from c": 2.07, "along b": 2.17}, "birefringence_at_long_wavelengths": 0.128, "birefringence_at_589_nm": 0.157, "abbe_number": 14, "onset_of_direct_absorption_at_1_per_μm_eV": 3.57, "onset_above_band_gap_eV": 0.22, "onset_of_direct_absorption_at_10_per_μm_eV": 3.66, "direct_absorption_at_589_nm_per_μm": 0, "efficiency_of_an_ideal_solar_cell_0.5_μm_thick_by_direct_absorption_percent": 0.9}, "ground_state": {"method": "r²SCAN+rVV10", "program": "dft", "energy_above_hull_meV_per_atom": 27, "magnetic_order": "none"}, "notes_on_the_results": {"notes": ["Every transition is moved up by 0.66 eV, which makes the least direct gap 3.57 eV, as in HSE06. The band gap in HSE06 is 3.34 eV, and without phonons nothing is absorbed between the two.", "The transition across r²SCAN+rVV10's least direct gap, at a point near k = (0, 0.54, 0), is weak: its Kane energy 2|p|²/m is 0.66 eV, as a mean over polarisations. The first transition at that point whose mean Kane energy is 1 eV or more lies 1.34 eV higher. But absorption is strong just above that gap, so the transition across the least direct gap doesn't describe the edge.", "Some polarisation reaches 1 per μm at 3.57 eV, and at 3.65 eV all of them do, a spread of 0.09 eV. The first polarisation lies along b and the last perpendicular to the ab plane, 90° apart.", "Up to 11 eV, the mean ε₂, smoothed by 0.1 eV, has peaks of 3.8 at 4.6 eV, 5.0 at 5.9 eV and 4.7 at 7.0 eV."]}, "run_times": {"this_property": ["HSE06 single point with band energies (10 atoms, 81 k-points, bands at 9 k-points): 34 s on 16 vCPUs (Intel Xeon).", "r²SCAN+rVV10 single point with independent-particle optics (10 atoms, 96 k-points, 48-point k-mesh for the optics, 74 bands, k·p interpolation between the k-points): 91 s on 4 vCPUs (Intel Xeon).", "r²SCAN+rVV10 single point with independent-particle optics (10 atoms, 96 k-points, 1 k-point for the optics, 18 empty bands): 18 s on 4 vCPUs (AMD EPYC).", "Together these used 16 vCPU-minutes."]}}